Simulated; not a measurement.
{"formula": "Hf2FeCo3", "space_group": "R-3m", "property": "plasma frequency and Fermi velocity", "method": {"name": "r²SCAN", "program": "The DFT code and BoltzTraP2 26.3.1", "known_error": "In our tests on 28 metals, its plasma frequencies missed the measured ones by 13% in the median and were mostly too high, most of all in the magnets Fe and FeSn, at 1.7 and 2.6 times the measured."}, "notes": ["BoltzTraP2 interpolated the bands from 670 irreducible k-points. The sums over the Fermi surface are at 300 K, without spin–orbit coupling. The plasma frequency is Drude's, unscreened. All electrons are taken to have one mean free path λ, which isn't calculated. Correlations that make electrons heavier are left out.", "These are the figures of the magnetic order that is given, and can change much with that order.", "The remaining notes are on the crystal's structure and ground state.", "r²SCAN puts the magnetic metals Cr, Fe and Co too low in energy beside many of their compounds, so one that has been made can seem unstable, most of all where that element is among its competing phases.", "r²SCAN can give a metal moments that are too large, or that the real one lacks, and can choose the wrong order."], "structure": {"cell": {"a": 4.953, "c": 11.766}, "sites": [["Hf", "6c", 0, 0, 0.3735], ["Fe", "3a", 0, 0, 0], ["Co", "9d", 0.5, 0, 0.5]], "relaxed_in": "r²SCAN", "starting_structure": "a calculated one from the Alexandria database"}, "values": {"plasma_frequency_eV": 3.28, "rms_fermi_velocity_1e5_m_per_s": 3.2, "resistivity_times_mean_free_path_1e-16_ohm_m2": 16.9, "lowest_plasma_frequency_eV": 3.2, "highest_plasma_frequency_eV": 3.43, "resistivity_times_mean_free_path_along_best_axis_1e-16_ohm_m2": 15.1, "resistivity_times_mean_free_path_along_worst_axis_1e-16_ohm_m2": 18.0, "spin_polarisation_of_current_percent": 46}, "ground_state": {"method": "r²SCAN", "program": "dft", "energy_above_hull_meV_per_atom": 71, "magnetic_order": "ferromagnetic"}, "notes_on_the_results": {"notes": ["The plasma frequency is 3.20 eV in the ab plane and 3.43 along c, with a root mean square of 3.28.", "The resistivity times λ is 18.0 × 10⁻¹⁶ Ω m² in the ab plane and 15.1 along c, with a harmonic mean of 16.9.", "The mean plasma frequency is 2.80 eV for the majority spin and 1.70 eV for the minority spin, which add in squares. In these sums the two spins have 0.22 and 0.34 states per eV and atom, with root-mean-square velocities of 4.34 and 2.14 × 10⁵ m/s. With one relaxation time, the current's spin polarisation is 46%, in favour of the majority spin."]}, "run_times": {"this_property": ["r²SCAN single point with band energies, 5 runs (6 atoms, 10×10×10 k-mesh, spin-polarised): from 13 s (bands at 264 k-points) to 26 s (bands at 670 k-points) on 16 vCPUs (AMD EPYC), summing to 90 s.", "BoltzTraP2, band interpolation and Boltzmann transport, 3 runs (6 atoms, 11 bands): from 5 s (264 irreducible k-points) to 9 s (670 irreducible k-points) on 4 vCPUs (AMD EPYC), summing to 21 s.", "Together these used 25 vCPU-minutes."]}}